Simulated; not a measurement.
{"formula": "Mg2Ag3Al", "space_group": "Cmmm", "property": "Bader charges", "method": {"name": "r²SCAN, with Bader's analysis of the density", "program": "our DFT code", "known_error": "In our tests on over 100 crystals, our DFT code's and VASP's mean charges of an element differed by 0.01 e in the median, and by about 0.3 e at most, in perchlorates, where our DFT code's match a calculation with all the electrons."}, "notes": ["Sites are numbered by element in the order of the structure's list, and are given only where an element's atoms differ by 0.05 e or more.", "A Bader charge is not an oxidation state: in a salt it's usually smaller, and in an alloy it also counts how the atoms share the space.", "Our own script averages the atoms' charges, and gives any maximum of the density on a bond between two like atoms of a non-metal or metalloid to those atoms.", "Electrons between the atoms, as in an electride, count as an atom's unless the density has a maximum there."], "structure": {"cell": {"a": 4.584, "b": 13.789, "c": 6.559}, "sites": [["Mg", "2a", 0, 0, 0], ["Mg", "2d", 0, 0, 0.5], ["Mg", "4i", 0, 0.335, 0], ["Ag", "4l", 0, 0.5, 0.2571], ["Ag", "8n", 0, 0.1714, 0.2643], ["Al", "4j", 0, 0.3367, 0.5]], "relaxed_in": "r²SCAN", "starting_structure": "a calculated one from the Alexandria database"}, "values": {"mean_charges_e": {"Mg": 1.57, "Ag": -1.38, "Al": 1.0}, "charges_of_unlike_sites_e": {"Ag1": -1.46, "Ag2": -1.34}, "mean_basin_volumes_Å3": {"Mg": 6.1, "Ag": 26.5, "Al": 12.1}}, "ground_state": {"method": "r²SCAN", "program": "our DFT code", "energy_above_hull_meV_per_atom": 11, "magnetic_order": "none"}, "run_times": {"this_property": ["Our DFT code, r²SCAN single point with Bader charges (12 atoms, 432 k-points): 12 s on 16 vCPUs (AMD EPYC)."]}}